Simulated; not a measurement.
{"material": "amorphous Si₃₉B₂₈Al₂₀Zr₁₃ oxide", "family": "silicate glasses and oxynitrides", "design": {"base": "Si", "second": "Al", "second_percent": 20, "third": "B", "third_percent": 28, "fourth": "Zr", "fourth_percent": 13, "nitrogen": 0}, "nominal_atomic_percent": {"Al": 7.25, "B": 10.14, "O": 63.77, "Si": 14.13, "Zr": 4.71}, "method": "One cell of this glass, which learned potentials quenched from the melt and DFT then relaxed. One cell's values scatter about the glass's. Springs kept the hot anions from pairing. So fast a quench leaves more disorder than a real glass has, and the composition may really crystallise or unmix. VASP then calculated the cells in r²SCAN+rVV10 at one k-point, without spin. A cell counts as relaxed if no force is over 0.15 eV/Å. A learned potential proposes how the ions follow a strain or a field, and directions in which it slides are pinned. That can leave one cell's modulus a fifth too high. The moduli are Voigt's averages, an upper bound. Neighbours are counted within 1.32 times the cation's usual distance to its three nearest anions, and their means are over the cations. The mean bond length averages each kind of bond's median. The formation energy is from the elements' crystals and molecules, whose runs had their own cutoff and k-meshes, with no correction. The electrons' responses are plain r²SCAN's. The spectrum is of independent electrons on a finer mesh, with the empty bands raised by HSE06's shift. Tauc's line is fitted where α is 30,000 to 200,000 per cm, and no gap is given where it ends well below the cells' lowest transitions. The index is at 633 nm, from ε∞ in a finite field, with that spectrum's dispersion.", "check_against_measurements": {"summary": "Against measurements on dense films and bulk glasses of oxides and oxynitrides, this method's mean error, and its root-mean-square error in a change, were: density 1% low and 5% (45 cases); Young's modulus 18% low and 21% (29 cases); index 1% high and 3% (34 cases); dielectric constant κ 3% low and 37% (76 cases); Tauc gap 13% low and 23% (31 cases, and 1 with no value). Over amorphous materials of all sorts, they were 1% high and 2% for 50 bond lengths, and 1% high and 13% for 53 coordination numbers. No formation energy or thermal conductivity was compared.", "properties": {"density": {"bar": "met", "least_change_taken_as_resolved": "12%"}, "Young's modulus": {"bar": "missed, with an error in a change of 21% (23% among films), against a bar of 11% and 64% for predicting no change", "least_change_taken_as_resolved": "26%"}, "refractive index": {"bar": "missed, with an error in a change of 4.1% among films, against a bar of 3.5% and 19% for predicting no change", "least_change_taken_as_resolved": "7%"}, "dielectric constant κ": {"bar": "missed, with an error in a change of 37% (45% among films), against a bar of 15% and 90% for predicting no change", "least_change_taken_as_resolved": "57%"}, "Tauc gap": {"bar": "missed, with an error in a change of 23%, against a bar of 9% and 39% for predicting no change", "least_change_taken_as_resolved": "26%"}, "mean bond length": {"bar": "missed, with an error in a change of 2.7% among films, against a bar of 2% and 22% for predicting no change", "least_change_taken_as_resolved": "4%"}, "mean coordination number": {"bar": "missed, with an error in a change of 13% (15% among films), against a bar of 10% and 69% for predicting no change", "least_change_taken_as_resolved": "17%"}}}, "atoms_in_the_cell": {"Al": 8, "B": 10, "O": 65, "Si": 14, "Zr": 5}, "density_g_per_cm3": 2.657, "youngs_modulus_gpa": 65.517, "mean_coordination": 3.946, "mean_bond_length_angstrom": 1.696, "formation_energy_ev_per_atom": -2.966, "static_dielectric_constant": 5.335, "refractive_index": 1.586, "tauc_gap_ev": 5.821, "bulk_modulus_gpa": 40.43, "shear_modulus_gpa": 26.635, "electronic_dielectric_constant": 2.475, "hse06_gap_between_levels_at_gamma_ev": 5.717, "failures": [], "structure_from_the_learned_potential": {"cubic_cell_side_angstrom": 11.187, "positions_angstrom": {"Al": [[2.721, 9.276, 3.279], [1.914, 0.947, 4.572], [0.588, 4.828, 5.079], [8.048, 3.976, 0.779], [6.161, 8.95, 10.732], [4.154, 10.552, 8.61], [10.47, 9.156, 2.334], [2.623, 0.658, 1.671]], "B": [[2.553, 2.915, 9.304], [9.166, 0.328, 9.764], [6.616, 3.469, 3.037], [1.555, 8.695, 0.764], [0.618, 0.318, 7.061], [6.225, 2.133, 6.399], [4.44, 2.125, 7.743], [2.153, 10.518, 10.541], [2.196, 5.494, 10.975], [2.528, 3.184, 0.539]], "O": [[4.96, 0.911, 8.135], [6.199, 1.434, 5.23], [1.358, 0.092, 5.951], [8.901, 1.201, 8.742], [7.583, 3.895, 3.918], [7.563, 7.989, 10.422], [5.064, 7.895, 5.3], [10.357, 4.102, 4.254], [7.618, 5.644, 0.608], [0.416, 1.567, 7.552], [0.957, 8.335, 6.618], [2.508, 2.427, 1.691], [3.438, 5.561, 10.472], [0.087, 8.944, 3.887], [3.358, 7.214, 8.419], [0.304, 6.506, 4.966], [8.149, 10.655, 9.994], [8.213, 3.208, 10.444], [5.545, 5.942, 8.866], [7.232, 1.92, 7.27], [2.325, 10.992, 3.224], [5.379, 0.466, 3.043], [10.566, 10.793, 1.829], [5.082, 2.836, 6.768], [1.743, 4.486, 3.712], [8.148, 5.732, 9.198], [3.497, 1.77, 4.592], [1.234, 6.42, 10.757], [4.333, 6.334, 3.263], [0.075, 8.203, 9.175], [11.048, 2.091, 1.013], [3.374, 5.719, 5.816], [4.525, 9.13, 3.041], [3.931, 10.915, 1.091], [8.954, 8.418, 2.412], [9.818, 6.631, 10.859], [10.371, 0.281, 10.394], [10.191, 3.768, 7.963], [5.665, 10.078, 9.408], [6.784, 3.248, 1.754], [2.756, 11.06, 9.516], [0.153, 8.429, 0.706], [4.808, 7.818, 10.638], [8.807, 6.159, 3.709], [1.092, 3.902, 6.424], [2.397, 8.278, 4.67], [7.189, 7.253, 7.199], [6.625, 7.523, 3.116], [7.201, 4.529, 7.307], [3.806, 9.663, 7.184], [5.31, 3.209, 3.601], [1.476, 0.178, 0.35], [7.49, 9.903, 7.007], [2.143, 8.46, 1.905], [6.276, 9.778, 1.113], [0.003, 10.468, 7.758], [9.597, 8.37, 7.204], [3.053, 2.706, 10.577], [0.695, 1.876, 3.75], [2.112, 9.186, 10.809], [1.886, 4.409, 0.657], [1.316, 3.434, 9.113], [9.452, 4.069, 1.997], [3.281, 2.62, 8.211], [8.229, 8.363, 4.997]], "Si": [[4.306, 6.705, 9.617], [6.957, 5.909, 8.074], [8.173, 7.639, 3.551], [0.781, 8.008, 4.987], [9.0, 4.6, 3.493], [11.152, 7.389, 10.551], [8.089, 8.46, 6.599], [11.032, 8.867, 7.712], [5.031, 1.625, 4.123], [5.166, 7.655, 3.729], [8.2, 6.562, 10.632], [5.15, 10.398, 2.003], [11.006, 0.547, 0.633], [0.47, 3.173, 7.71]], "Zr": [[3.47, 7.87, 6.559], [3.663, 4.768, 4.277], [0.374, 3.272, 2.534], [7.097, 0.051, 8.351], [8.384, 3.33, 8.517]]}}, "structure_relaxed_by_dft": {"cubic_cell_side_angstrom": 11.142, "positions_angstrom": {"Al": [[2.717, 9.213, 3.251], [1.873, 0.917, 4.562], [0.576, 4.786, 5.089], [7.998, 3.905, 0.775], [6.162, 8.932, 10.663], [4.144, 10.541, 8.534], [10.422, 9.146, 2.321], [2.622, 0.644, 1.679]], "B": [[2.59, 2.97, 9.303], [9.154, 0.313, 9.696], [6.576, 3.432, 3.029], [1.533, 8.658, 0.743], [0.616, 0.321, 7.102], [6.211, 2.142, 6.333], [4.44, 2.181, 7.692], [2.15, 10.49, 10.479], [2.194, 5.484, 10.97], [2.552, 3.179, 0.582]], "O": [[4.946, 0.953, 8.079], [6.165, 1.397, 5.193], [1.319, 0.111, 5.964], [8.889, 1.203, 8.681], [7.517, 3.93, 3.907], [7.545, 7.934, 10.37], [5.055, 7.839, 5.262], [10.294, 4.078, 4.267], [7.541, 5.572, 0.614], [0.464, 1.559, 7.646], [0.961, 8.31, 6.611], [2.53, 2.408, 1.724], [3.43, 5.55, 10.444], [0.05, 8.89, 3.884], [3.318, 7.238, 8.412], [0.305, 6.463, 4.992], [8.13, 10.587, 9.912], [8.145, 3.146, 10.389], [5.503, 5.934, 8.806], [7.221, 1.945, 7.207], [2.309, 10.923, 3.218], [5.334, 0.435, 3.021], [10.558, 10.784, 1.832], [5.074, 2.866, 6.687], [1.73, 4.451, 3.725], [8.098, 5.682, 9.16], [3.46, 1.736, 4.588], [1.232, 6.415, 10.762], [4.296, 6.248, 3.254], [0.012, 8.122, 9.148], [11.023, 2.121, 0.965], [3.347, 5.714, 5.835], [4.511, 9.05, 2.997], [3.903, 10.834, 1.071], [8.892, 8.431, 2.357], [9.767, 6.53, 10.859], [10.347, 0.258, 10.345], [10.175, 3.784, 7.946], [5.644, 10.053, 9.344], [6.772, 3.137, 1.762], [2.745, 11.026, 9.443], [0.117, 8.408, 0.707], [4.807, 7.804, 10.61], [8.829, 6.161, 3.647], [1.119, 3.842, 6.407], [2.38, 8.237, 4.647], [7.154, 7.256, 7.178], [6.594, 7.434, 3.062], [7.179, 4.531, 7.228], [3.814, 9.666, 7.093], [5.269, 3.174, 3.586], [1.492, 0.196, 0.343], [7.443, 9.897, 6.932], [2.127, 8.411, 1.878], [6.287, 9.756, 1.084], [11.139, 10.418, 7.788], [9.552, 8.356, 7.13], [3.085, 2.719, 10.569], [0.668, 1.844, 3.721], [2.074, 9.16, 10.741], [1.902, 4.403, 0.706], [1.345, 3.483, 9.121], [9.396, 4.031, 1.991], [3.324, 2.719, 8.2], [8.166, 8.333, 4.939]], "Si": [[4.282, 6.699, 9.59], [6.919, 5.896, 8.022], [8.138, 7.616, 3.489], [0.769, 7.969, 4.981], [8.958, 4.589, 3.483], [11.074, 7.335, 10.541], [8.042, 8.448, 6.538], [10.973, 8.821, 7.699], [4.986, 1.59, 4.094], [5.141, 7.573, 3.69], [8.148, 6.496, 10.609], [5.133, 10.325, 1.974], [10.985, 0.568, 0.617], [0.501, 3.17, 7.728]], "Zr": [[3.462, 7.848, 6.532], [3.638, 4.703, 4.322], [0.361, 3.262, 2.526], [7.069, 0.081, 8.291], [8.356, 3.333, 8.467]]}}, "run_times": ["melt and quench on the learned potential PET-MAD-S 1.6 (with VASP's single points, to correct its pressure), 6 runs (97 to 102 atoms): 4,687 to 6,573 s each on 4 vCPUs (AMD EPYC, Intel Xeon).", "r²SCAN+rVV10 relaxation in VASP, 6 runs (97 to 102 atoms): 284 to 1,100 s each on 16 vCPUs (AMD EPYC, Intel Xeon).", "r²SCAN response to a field in VASP, 4 runs (97 to 102 atoms): 1,317 to 1,697 s each on 16 vCPUs (AMD EPYC).", "r²SCAN response to a field in VASP (again, by damped steps, as the Born charges had missed their sum rule) (102 atoms): 2,266 s on 16 vCPUs (AMD EPYC).", "r²SCAN+rVV10 force constants in VASP, 4 runs (97 to 102 atoms): 572 to 922 s each on 16 vCPUs (AMD EPYC).", "r²SCAN+rVV10 elastic constants in VASP, 5 runs (97 to 102 atoms): 688 to 1,039 s each on 16 vCPUs (AMD EPYC, Intel Xeon).", "HSE06 levels in VASP, 4 runs (97 to 102 atoms): 160 to 218 s each on 16 vCPUs (AMD EPYC).", "r²SCAN optical spectrum in VASP, 4 runs (97 to 102 atoms): 642 to 811 s each on 16 vCPUs (AMD EPYC).", "r²SCAN+rVV10 elastic constants in VASP, with no result: 1,102 s on 16 vCPUs (AMD EPYC)."]}